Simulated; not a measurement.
{"formula": "Cr3Si", "space_group": "Pm-3n", "property": "relaxed structure and ground state", "method": {"name": "r²SCAN+D3", "program": "dft", "in_general": "The crystal is relaxed with density functional theory in a plane-wave PAW code, using r²SCAN+D3, with spin. That is r²SCAN, a meta-GGA functional, with the D3(BJ) correction for dispersion forces. DFT starts from a learned potential's guess (PET-MAD or PET-OMat) where that lies near the starting structure, and from the starting structure too where the guess goes far. A few collinear magnetic orders are tried wherever a moment survives, and the relaxation keeps the starting symmetry unless such an order lowers it. All this is at 0 K, for perfectly ordered crystals, without zero-point energy, spin–orbit coupling or a Hubbard U. D3 adds an attraction between pairs of atoms, whose strength goes by their elements and their numbers of neighbours. It is used with Becke–Johnson damping and without its three-body term. D4 has one, but its pair terms differ too, since they depend on charges and have other fitted numbers. In the binding between layers, chains or molecules, that difference outweighed the triples in about half of 38 crystals that we compared. For some elements the pairs' strength can change abruptly with the number of neighbours, which put steps of up to 75 meV per atom in the energies of their measured crystals as we scaled the cells. Such steps turned up with Cr, Mn, Fe, Co, Ni, Ge, Mo, Tc, Ru, Pd, In, Sn, W, Re, Tl and Pb, though seldom with some of them.", "caveats": ["In our tests, without D3, r²SCAN made most magnetic metals' net moments too large, a few by over half. A weak moment can be several times too large, and even a large one may not be real.", "r²SCAN puts the magnetic metals Cr, Fe and Co too low in energy beside many of their compounds, so one that has been made can seem unstable, most of all where that element is among its competing phases. In our tests, the formation energies of CoSb, Co₂P, Zr₂Co, HfCo₂, FeGe, FeSi and Cr₃Si lay about 0.1 to 0.2 eV per atom above measured ones, but those of Pt's alloys with Cr or Fe (CrPt₃, FePt, FePt₃ and Fe₃Pt) lay about as far below."]}, "notes": ["r²SCAN puts the magnetic metals Cr, Fe and Co too low in energy beside many of their compounds, so one that has been made can seem unstable, most of all where that element is among its competing phases. In our tests, the formation energies of CoSb, Co₂P, Zr₂Co, HfCo₂, FeGe, FeSi and Cr₃Si lay about 0.1 to 0.2 eV per atom above measured ones, but those of Pt's alloys with Cr or Fe (CrPt₃, FePt, FePt₃ and Fe₃Pt) lay about as far below.", "In our tests, without D3, r²SCAN made most magnetic metals' net moments too large, a few by over half. A weak moment can be several times too large, and even a large one may not be real.", "The dispersion term of r²SCAN+D3 can change abruptly with an atom's number of neighbours. As we scaled measured crystals' cells, this put steps of up to 53 meV per atom in the energies of some with Cr. We didn't check this crystal or its elements' references for such a step. One could make its cell and energy wrong."], "values": {"volume_Å3_per_atom": 11.19, "density_g_per_cm3": 6.83, "formation_energy_eV_per_atom": -0.209, "band_gap_eV": 0.0, "magnetic_order": "antiferromagnetic", "net_spin_moment_μB_per_formula_unit": 0.0, "largest_atomic_spin_moment_μB": 0.73}, "structure": {"cell": {"a": 4.474}, "sites": [["Cr", "6c", 0.25, 0, 0.5], ["Si", "2a", 0, 0, 0]], "relaxed_in": "r²SCAN+D3", "starting_structure": "a measured one from the Crystallography Open Database", "before_relaxation": {"space_group": "Pm-3n", "cell": {"a": 4.555}, "sites": [["Cr", "6c", 0.25, 0, 0.5], ["Si", "2a", 0, 0, 0]]}}, "measured": ["Measured at an unlisted temperature: a = 4.555 Å (Arkiv foer Kemi, Mineralogi och Geologi, A 11, 1, 1933; COD 1010032). Cells that old were often given in kX units, and so may be 0.2% too short. The relaxed volume is 5.2% smaller."], "notes_on_the_results": {"notes": ["Relaxed Cr₃Si: space group Pm-3n, 8 atoms in the primitive cell, 11.19 Å³ per atom, 6.83 g/cm³", "Neighbours: Cr has 10 Cr (2 at 2.24 and 8 at 2.74 Å) and 4 Si at 2.50 Å. Si has 12 Cr at 2.50 Å [icosahedron]. The shortest Si–Si distance is 3.87 Å.", "Formation energy: −0.209 eV per atom, from antiferromagnetic bcc Cr (space group Im-3m) and Si (space group Fd-3m).", "Magnetism: undecided, since the lowest states are too close to rank with confidence. The results here are for one of them, which is antiferromagnetic, with no net moment. Spins are opposed in all of the Cr–Cr pairs at 2.24 Å and in half at 2.74 Å. The spins form alternating (111) layers, 1.3 Å apart. The moments within atomic spheres, whose radii are about 0.4 of each atom's shortest bond and so grow with it, are Cr ±0.73 μB. DFT often gives a metal weak moments that the real one lacks, so these may not be real.", "This is the lowest state found from 18 collinear starts. On the structure relaxed from parallel spins, rougher runs with fewer k-points give the states these energies in meV per Cr, by the share of Cr–Cr pairs that are opposed: this order (all at 2.23 Å, half at 2.73 Å and none at 4.46 Å), −1.7; all at 2.23 Å and none at 4.46 Å (0.6 μB on only 1/3 of the Cr), −0.9; all at 2.23 Å and 2/3 at 4.46 Å (0.5 μB on only 1/3 of the Cr), 0.0; no moments, 0. With each relaxed and with the full k-points, this state lies 2.8 meV per Cr below the state without moments.", "This order strains the crystal by up to 0.2%, which is averaged out in the structure above.", "Band gap (r²SCAN+D3): none, so it is a metal. The density of states at the Fermi level, averaged over about 0.1 eV, is 0.58 per eV per atom."]}, "run_times": {"this_calculation": ["r²SCAN+D3 single point, 18 runs: from 3 s (8 atoms, 500 k-points, light settings) to 3.4 min (8 atoms, 1,024 k-points, spin-polarised) on 4 vCPUs, summing to 20 min.", "r²SCAN+D3 single point, 5 runs (16 atoms, spin-polarised, light settings): from 16 s (6×6×6 k-mesh) to 46 s (250 k-points) on 16 vCPUs, summing to 2.7 min.", "r²SCAN+D3 relaxation, 2 runs (8 atoms, 500 k-points): 18 s (5 steps) and 37 s (4 steps) on 4 vCPUs.", "r²SCAN+D3 relaxation, 6 runs: from 11 s (16 atoms, 6×6×6 k-mesh, 4 steps) to 3.5 min (8 atoms, 500 k-points, spin-polarised, 10 steps) on 16 vCPUs, summing to 8.2 min.", "r²SCAN+D3 single point with band energies (8 atoms, 1,024 k-points, bands at 301 k-points, spin-polarised): 51 s on 16 vCPUs (AMD EPYC).", "s-dftd3, D3 dispersion energies at several volumes (8 atoms): 2 s on 4 vCPUs (AMD EPYC).", "Together these used 4.5 vCPU-hours."]}}